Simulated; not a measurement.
{"property": "how strain changes a point defect's energies", "host": "fluorite-type CoSi2", "formula": "CoSi2", "defect": "Ga on a site of Co", "symbol": "Ga_Co", "method": "Plane-wave PAW DFT, in a supercell of 96 sites with 6×6×6 k-points, Methfessel–Paxton smearing of 0.2 eV and the defect's own symmetry, at 0 K and without vibrations, dispersion or spin–orbit coupling. It started on that site and was rattled and relaxed, and no other site was searched. PBEsol relaxed the atoms to 0.005 eV/Å without strain, and to 0.01 at each strain of the series. r²SCAN and RPBE each moved the atoms again, without strain. Each method has its own lattice and elastic constants, and its cutoff's middle is 390 eV in PBEsol, 570 eV in r²SCAN and 390 eV in RPBE. Each relaxed cell was searched for lower electronic states of that symmetry. A strained one starts from the unstrained structure and magnetic order, so another form may come lower under strain. Dipoles come from the stress less the perfect supercell's, averaged over the defect's own symmetry.", "known_error": "On about 4×4×4 k-points the main method (PBEsol, or RPBE in Fe, Co and Ni) missed 63 measured volumes of solutes and vacancies in elemental metals by just over 25% of their mean size on average, with every clear sign right, which narrowly fails a mark that was set beforehand. It was worst in iron and for both vacancies that were checked, whose contractions came out about twice the measured ones. No compound was checked. The series' departures from straight lines depend on the k-mesh, and are unsure.", "definitions": "Strain and stress are positive in tension. The conventional cell's a lies along x and its b in the plane of x and y, and tensors are listed as xx, yy, zz, yz, xz and xy. The elastic dipole is minus the formation energy's slope in the strain, with the atoms' chemical potentials fixed. The relaxation volume is that energy's slope in the pressure, where 1 Å³ is 6.24 meV/GPa. It's the crystal's change of volume at a fixed number of sites. An atom's listed neighbours are only its nearest, and may leave out bonds that are over about a tenth longer. Under biaxial strain the crystal is a film on the named plane with a free face, and under uniaxial stress a bar along the named direction with free sides, both by linear elasticity.", "notes": [], "host_crystal": {"space_group": "Fm-3m", "a_b_c_Å": {"PBEsol": [5.312, 5.312, 5.312], "r²SCAN": [5.315, 5.315, 5.315], "RPBE": [5.391, 5.391, 5.391]}, "volume_per_atom_Å3": {"PBEsol": 12.49, "r²SCAN": 12.51, "RPBE": 13.05}, "bulk_modulus_GPa": {"PBEsol": 194, "r²SCAN": 197, "RPBE": 171}, "elastic_constants_in_PBEsol_GPa": {"C11": 263, "C12": 160, "C44": 96}}, "structure_in_PBEsol": {"point_group_within_0.04_Å": "m-3m", "in_words": "One Ga has 8 Si at 2.47 Å, and lies on a site of Co, which in the perfect crystal has 8 neighbours at a mean 2.30 Å.", "nearest_atoms_Å": ["Ga 0.00 0.00 0.00", "Si 1.43 1.43 1.43", "Si -1.43 -1.43 -1.43", "Si 1.43 1.43 -1.43", "Si 1.43 -1.43 1.43", "Si -1.43 1.43 -1.43", "Si 1.43 -1.43 -1.43", "Si -1.43 -1.43 1.43", "Si -1.43 1.43 1.43"]}, "Bader_charges_and_volumes_in_PBEsol": "Ga -0.48 e and 15.1 Å³; the perfect host's Co -1.17 e and 13.5 Å³; the perfect host's Si +0.58 e and 12.0 Å³", "elastic_dipole_eV": {"PBEsol": [11.7, 11.7, 11.7, 0.0, 0.0, 0.0], "r²SCAN": [11.7, 11.7, 11.7, 0.0, 0.0, 0.0], "RPBE": [11.3, 11.3, 11.3, 0.0, 0.0, 0.0]}, "relaxation_volume_Å3": {"PBEsol": 9.6, "r²SCAN": 9.5, "RPBE": 10.5}, "slopes_of_the_formation_energy": {"meV_per_%_of_biaxial_strain": {"(0 0 1)": {"PBEsol": -91, "r²SCAN": -93, "RPBE": -84}}, "meV_per_%_of_strain_under_uniaxial_stress": {"[1 0 0]": {"PBEsol": -28, "r²SCAN": -29, "RPBE": -26}}}, "agreement_of_the_methods": "Each of the defect's volumes and slopes has 3 methods. Of the 3 that aren't close to zero, they agree on every sign, and their range is a median 10% of the largest size.", "series_in_PBEsol": {"hydrostatic_pressure": {"volume_change_%": [-1.5, 0.0, 1.5], "pressure_GPa": [3.02, 0.0, -2.81], "defect": {"change_in_formation_energy_meV": [176, 0, -175], "mean_distance_from_Ga_to_its_8_nearest_Si_Å": [2.453, 2.47, 2.488]}}, "biaxial_strain_on_(0 0 1)": {"strain_%": [-2.0, -1.0, 0.0, 1.0, 2.0], "stress_GPa": [-4.57, -2.27, 0.0, 2.28, 4.63], "volume_change_per_unit_strain": 0.78, "defect": {"change_in_formation_energy_meV": [192, 93, 0, -92, -188], "mean_distance_from_Ga_to_its_8_nearest_Si_Å": [2.455, 2.462, 2.47, 2.48, 2.491]}}, "uniaxial_stress_along_[1 0 0]": {"strain_%": [-1.0, 0.0, 1.0], "stress_GPa": [-1.47, 0.0, 1.36], "volume_change_per_unit_strain": 0.24, "defect": {"change_in_formation_energy_meV": [28, 0, -28], "mean_distance_from_Ga_to_its_8_nearest_Si_Å": [2.468, 2.47, 2.474]}}}, "run_times": ["PBEsol relaxation, in the DFT code (96 atoms): 20 s on 16 vCPUs (AMD EPYC).", "PBEsol relaxation and search for lower states of the perfect supercell, in the DFT code (96 atoms): 55 s on 16 vCPUs (AMD EPYC).", "PBEsol relaxation and search for lower states, in the DFT code (96 atoms): 334 s on 16 vCPUs (Intel Xeon).", "PBEsol relaxations and searches for lower states under strain of the perfect supercell, in the DFT code, 3 runs (96 atoms): 101 to 382 s each on 16 vCPUs (AMD EPYC).", "PBEsol relaxations and searches for lower states under strain, in the DFT code, 3 runs (96 atoms): 226 to 972 s each on 16 vCPUs (AMD EPYC, Intel Xeon).", "r²SCAN relaxation and search for lower states of the perfect supercell, in the DFT code (96 atoms): 144 s on 16 vCPUs (AMD EPYC).", "r²SCAN relaxation and search for lower states, in the DFT code (96 atoms): 481 s on 16 vCPUs (AMD EPYC).", "RPBE relaxation and search for lower states of the perfect supercell, in the DFT code (96 atoms): 84 s on 16 vCPUs (AMD EPYC).", "RPBE relaxation and search for lower states, in the DFT code (96 atoms): 142 s on 16 vCPUs (Intel Xeon)."]}